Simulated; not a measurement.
{"formula": "BaHoFe4O7", "space_group": "P1", "property": "orbital make-up of the electronic states", "method": {"name": "r²SCAN+U (U = 2.5 eV on Fe), with Löwdin's projections of the states", "program": "our DFT code", "known_error": "In our tests on eleven compounds of Cr to Ni, VASP's U, which acts on other orbitals than our DFT code's, gave the d states 1 to 9 points more of the valence edge, in one made the lowest empty state another band's, and moved the d states' centre up by up to 0.4 eV and the anion's p down by up to 0.6 in the five where those were compared, while another choice of orbitals often changes a share by 10 to 60% of itself."}, "notes": ["Our DFT code projects the states on free atoms' orbitals, made orthogonal by Löwdin's method, and our own script averages over energy, so counts and shares are approximate.", "A shell's centre is the mean energy of the middle 80% of its filled states, over all its element's atoms, and its marks are the means around their 10% and 90% points. Its count includes its share of the bonds, so a formally empty shell has one too.", "What a shell has below the lowest energy that is counted, as in the 2s bands of N, O and F, is left out, so its count can be short.", "Energies are from the valence-band top, and states are counted down to −12 eV, or −17 for Ba 5p. A shell may have gaps between its marks, so its centre is a mean and needn't be a level. Weight in a distant band can pull a mark far out, and the centre too.", "The U lowers the filled states of the shell that it acts on and raises the empty ones, so these figures depend on its size.", "The shares of the highest filled and the lowest empty state are means over any states that are degenerate with them. Those within 0.3 eV can differ, since a flatter band nearby can outweigh that state.", "The rest of the states lies in shells that aren't named, such as most elements' outer s, or in no orbital, as between the atoms. Most metals' empty p shells aren't projected on, so their neighbours' counts and shares take in part of that weight.", "The empty d shell of Ba is projected on for the shares, and not for the counts.", "The d shells of Ba and Ho are wide enough to take in part of the neighbours' states, so their weight in the filled states can be too high.", "These states are calculated without spin–orbit coupling, which would split Ba 5p.", "The remaining notes are on the crystal's structure and ground state.", "Ho is calculated as trivalent, with its 4f electrons held in the core, so their moment and levels are left out. Its PAW file is pslibrary's, regenerated with an added f projector that was set by agreement with VASP.", "In our tests on oxides, the gap in r²SCAN with a U missed measured ones by 0.5 eV on average, and was about as often too wide as too narrow.", "r²SCAN+U can choose the wrong magnetic order, or give one to a crystal that really has none.", "With a U, an order of the d orbitals can distort a crystal far more than it really does."], "caution": "The crystal's structure or ground state is in some doubt; see the notes after the results.", "structure": {"cell": {"a": 6.155, "b": 6.308, "c": 6.315, "alpha": 118.41, "beta": 118.27, "gamma": 91.66}, "sites": [["Ba", "1a", 0, 0, 0], ["Ho", "1a", 0.7381, 0.2415, 0.5003], ["Fe", "1a", 0.3498, 0.6381, 0.7592], ["Fe", "1a", 0.3797, 0.6104, 0.3001], ["Fe", "1a", 0.3857, 0.1307, 0.7508], ["Fe", "1a", 0.8723, 0.6403, 0.2528], ["O", "1a", 0.4196, 0.4151, 0.4699], ["O", "1a", 0.4662, 0.011, 0.0197], ["O", "1a", 0.4977, 0.5099, 0.0188], ["O", "1a", 0.5569, 0.9714, 0.5512], ["O", "1a", 0.959, 0.5595, 0.5286], ["O", "1a", 0.982, 0.4746, 0.9975], ["O", "1a", 0.9972, 0.999, 0.4343]], "relaxed_in": "r²SCAN+U (U = 2.5 eV on Fe)", "starting_structure": "a calculated one from the Materials Project"}, "values": {"filled_shells": {"Ba 5p": {"electrons_per_atom": 5.9, "centre_eV": -12.84, "lower_mark_eV": -12.9, "upper_mark_eV": -12.3}, "Ho 5d": {"electrons_per_atom": 1.2, "centre_eV": -4.52, "lower_mark_eV": -6.2, "upper_mark_eV": -2.3}, "Fe 3d": {"electrons_per_atom": 6.1, "centre_eV": -4.44, "lower_mark_eV": -7.6, "upper_mark_eV": -1.0}, "O 2p": {"electrons_per_atom": 5.2, "centre_eV": -4.1, "lower_mark_eV": -6.2, "upper_mark_eV": -2.0}}, "shares_within_0.3_eV_of_the_valence_band_top_percent": {"Fe 3d": 80, "O 2p": 17, "Ho 5d": 1, "Ba 5d": 1, "the rest": 2}, "shares_within_0.3_eV_of_the_conduction_band_bottom_percent": {"Fe 3d": 83, "O 2p": 10, "Ho 5d": 2, "Ba 5d": 1, "the rest": 4}, "shares_of_the_highest_filled_state_percent": {"Fe 3d": 76, "O 2p": 22, "the rest": 2}, "shares_of_the_lowest_empty_state_percent": {"Fe 3d": 82, "O 2p": 8, "Ho 5d": 2, "Ba 5d": 2, "the rest": 6}, "other_spins_edge_below_the_valence_band_top_eV": 0.23, "other_spins_edge_above_the_conduction_band_bottom_eV": 0.43, "top_and_bottom_have_opposite_spins": true}, "ground_state": {"method": "r²SCAN+U", "program": "our DFT code", "energy_above_hull_meV_per_atom": 47, "magnetic_order_without_4f_moments": "ferrimagnetic", "kind_of_order_is_decided_in_this_method": false}, "notes_on_the_results": {"notes": ["The highest energy at which Ba 5p holds most of the states is −12.66 eV, and the next band begins 4.70 eV above that.", "The remaining notes are on the crystal's structure and ground state.", "The crystal's relaxation began in space group I-4 with 13 atoms in the primitive cell, and didn't keep that symmetry.", "Another structure of this formula, one from the Materials Project in space group P2_1, lies 6 meV per atom below the crystal.", "The lowest calculated mixture of competing phases rests on the fitted energy of Fe, with which that metal's compounds are usually off by 0.1 eV for each of its atoms, and seldom by over 0.3. Alloys and other metal-rich compounds of Fe are left out in r²SCAN+U, and one of them might lower the mixture.", "The magnetic order is undecided, since the lowest states are too close to rank with confidence.", "The electrons with a U may settle in several states, and this is the lowest that a search found in this cell."]}, "run_times": {"this_property": ["Our DFT code, r²SCAN+U single point with density of states, 2 runs (26 atoms, 75 k-points, 660-point k-mesh for the density of states, spin-polarised): 11 min each on 16 vCPUs (AMD EPYC).", "Of these, the runs added for the analysis of the shells (methods run: r²SCAN+U) used 2.8 vCPU-hours.", "Of these, the runs added for the analysis of the band edges (methods run: r²SCAN+U) used 3.0 vCPU-hours.", "A calculation may also rest on runs that weren't added for it."]}}